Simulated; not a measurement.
{"formula": "Ni6CuZn", "space_group": "P-6m2", "property": "relaxed structure and formation energy", "method": {"name": "r²SCAN", "program": "dft", "known_error": "On magnetic metals in our tests, it missed measured formation enthalpies by 0.08 eV per atom and volumes by 2% on average. Its competing phases and elements may have used any of our builds. Put on one zero, their energies agreed within 0.13 meV per atom in nine of ten, but about one magnetic run in fifty ended in another state."}, "notes": ["A learned potential took the relaxation's first steps, and DFT finished it. No distortion of lower symmetry was looked for, except any that an order of spins or orbitals brings, so the crystal may be unstable against one.", "The hull is built from a list of measured and predicted phases of these elements, in the same method. Most of those were relaxed by a learned potential and then loosely by DFT, which in a few left the potential's cell as it was.", "In our tests the cohesive energies of 22 transition metals missed by 0.4 eV per atom on average, and a compound carries its elements' errors in proportion.", "The states at the Fermi level are averaged over about 0.1 eV.", "A label such as Ni1 counts that element's sites, in the structure's order.", "The formation energy is relative to ferromagnetic fcc Ni, fcc Cu and hcp Zn.", "Our list of phases has no other structure of this formula, so none was compared.", "r²SCAN can give a metal moments that are too large, or that the real one lacks, and can choose the wrong order."], "structure": {"cell": {"a": 4.968, "c": 4.069}, "sites": [["Ni", "3j", 0.5029, 0.4971, 0], ["Ni", "3k", 0.8325, 0.1675, 0.5], ["Cu", "1a", 0, 0, 0], ["Zn", "1d", "1/3", "2/3", 0.5]], "relaxed_in": "r²SCAN", "before_relaxation": {"source": "a calculated one from the Alexandria database", "space_group": "P-6m2", "cell": {"a": 5.03, "c": 4.123}, "sites": [["Ni", "3j", 0.5028, 0.4972, 0], ["Ni", "3k", 0.8325, 0.1675, 0.5], ["Cu", "1a", 0, 0, 0], ["Zn", "1d", "1/3", "2/3", 0.5]]}}, "values": {"formation_energy_eV_per_atom": -0.015, "energy_above_hull_meV_per_atom": 49, "cohesive_energy_eV_per_atom": 4.17, "band_gap_eV": 0.0, "states_at_fermi_level_per_eV_per_atom": 0.71, "unenhanced_sommerfeld_coefficient_mJ_per_K2_per_mol_of_atoms": 1.67, "density_g_per_cm3": 9.19, "volume_Å3_per_atom": 10.87, "magnetic_order": "ferromagnetic", "kind_of_order_is_decided_in_this_method": true, "net_moment_μB_per_formula_unit": 3.25, "dimensions_of_bonding": 3, "is_polar": false, "nearest_neighbours_Å": {"Ni–Ni": 2.44, "Ni–Cu": 2.48, "Ni–Zn": 2.48}, "neighbours": {"Ni1": "8 Ni (2 at 2.44, 4 at 2.48 and 2 at 2.53 Å), 2 Cu at 2.48 Å and 2 Zn at 2.50 Å [anticuboctahedron]", "Ni2": "8 Ni (2 at 2.47, 4 at 2.48 and 2 at 2.50 Å), 2 Zn at 2.48 Å and 2 Cu at 2.49 Å [anticuboctahedron]", "Cu": "12 Ni (6 at 2.48 and 6 at 2.49 Å) [anticuboctahedron]", "Zn": "12 Ni (6 at 2.48 and 6 at 2.50 Å) [anticuboctahedron]"}, "shortest_distances_of_other_pairs_Å": {"Cu–Zn": 3.52}, "lowest_mixture_of_other_formulas": [{"formula": "Ni", "share_of_atoms": 0.625}, {"formula": "NiZn", "space_group": "P4/mmm", "share_of_atoms": 0.25, "formation_energy_eV_per_atom": -0.254, "structure_is_from": "the Materials Project"}, {"formula": "Cu", "share_of_atoms": 0.125}], "energy_above_that_mixture_meV_per_atom": 49}, "run_times": {"relaxation_and_ground_state": ["The learned potential PET-OMat, first guess at the structure, which DFT may not use (8 atoms): 13 s on 4 vCPUs (Intel Xeon).", "r²SCAN single point, 6 runs (8 atoms): from 10 s (640 k-points, light settings) to 56 s (1,200 k-points, spin-polarised) on 4 vCPUs, summing to 2.6 min.", "r²SCAN single point, 4 runs (16 atoms, spin-polarised): from 24 s (320 k-points, light settings) to 41 s (504 k-points) on 16 vCPUs (AMD EPYC), summing to 2.1 min.", "r²SCAN relaxation, 2 runs (spin-polarised): 13 s (8 atoms, 576 k-points, 6 steps) and 32 s (16 atoms, 240 k-points, 5 steps) on 16 vCPUs (AMD EPYC).", "r²SCAN single point, 2 runs (8 atoms, 640 k-points, spin-polarised, light settings): 78 s to 3.7 min each on 4 vCPUs (AMD EPYC).", "r²SCAN single point, 2 runs (16 atoms, 320 k-points, spin-polarised, light settings): 75 s to 4.5 min each on 16 vCPUs (AMD EPYC).", "r²SCAN single point (16 atoms, 384 k-points, spin-polarised, light settings): 11 min on 32 vCPUs (Intel Xeon).", "r²SCAN single point, with its SCF unconverged (16 atoms, 384 k-points, spin-polarised, light settings): 12 min on 16 vCPUs (AMD EPYC).", "r²SCAN single point with band energies (8 atoms, 1,200 k-points, bands at 209 k-points, spin-polarised): 21 s on 16 vCPUs (AMD EPYC).", "Together these used 12 vCPU-hours."]}}